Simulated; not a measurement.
{"formula": "K3TmV2O8", "space_group": "P-3m1", "property": "large polarons", "method": {"name": "r²SCAN, by Fröhlich's model and Feynman's solution of it, from the band masses, the Born charges and the vibrations at Γ", "program": "our DFT code", "known_error": "In our tests on six simple semiconductors and halides, the electrons' coupling lay within 20% of the value that follows from measurements in five (listed by Devreese, arXiv:cond-mat/0004497) and was half of it in CuCl (whose measured phonon we took from memory), and holes, edges of d or f bands and compounds of Pb, Bi or Po weren't tested; none of those tests used our PAW files with 4f in the core."}, "notes": ["With 4f held in the core, the band edges are those of the other electrons, and the real crystal may have a 4f level between them.", "Masses are in electron masses, at the polar phonons' energy from each band edge, and α is the Fröhlich coupling. The model leaves out short-range forces, which can trap a carrier whatever its α.", "The remaining notes are on the crystal's structure and ground state.", "Tm is calculated as trivalent, with its 4f electrons held in the core, so their moment and levels are left out. Its PAW file is pslibrary's, regenerated with an added f projector that was set by agreement with VASP.", "Tm's empty 4f level may really lie below the conduction band, and narrow the gap.", "The gap in r²SCAN is usually too narrow, unless a real 4f level lies inside it."], "structure": {"cell": {"a": 5.872, "c": 7.491}, "sites": [["K", "1a", 0, 0, 0], ["K", "2d", "1/3", "2/3", 0.3179], ["Tm", "1b", 0, 0, 0.5], ["V", "2d", "1/3", "2/3", 0.7579], ["O", "2d", "1/3", "2/3", 0.9774], ["O", "6i", 0.1738, 0.8262, 0.6758]], "relaxed_in": "r²SCAN", "starting_structure": "a measured one from the Crystallography Open Database"}, "values": {"electron_frohlich_coupling": 6.6, "electron_polaron_binding_meV": null, "electron_polaron_mass_m_e": null, "hole_frohlich_coupling": 9.49, "hole_polaron_binding_meV": null, "hole_polaron_mass_m_e": null, "mean_longitudinal_polar_phonon_meV": 37}, "ground_state": {"method": "r²SCAN", "program": "our DFT code", "energy_above_hull_meV_per_atom": 0, "magnetic_order_without_4f_moments": "none"}, "notes_on_the_results": {"notes": ["ε∞ is 3.16 and ε₀ is 13.7, and 1/ε∞ − 1/ε₀, as a mean over directions, is 0.239. The longitudinal polar modes that screen most lie between 6 and 120 meV. One mean stands for them only roughly.", "Electrons, at Γ: the conductivity mass is 1.6, and α uses ⟨√m⟩² = 1.6, over 2 bands. Summed over the polar modes, α is 6.60, and with a mean phonon of 37 meV the length √(ħ/2mω) is 7.9 Å. The polaron is bound by 281 meV, and its mass is 23. The bands' mixing, which is left out, would make the polaron heavier. The polaron's binding and mass count as no value, since so strongly coupled a carrier may well trap itself and hop, which a large polaron's model doesn't describe.", "Holes, at M: the conductivity mass is 2.8, and α uses ⟨√m⟩² = 3.3. Summed over the polar modes, α is 9.49, and with a mean phonon of 37 meV the length √(ħ/2mω) is 5.6 Å. The polaron is bound by 461 meV, and its mass is 690. With the band's anisotropy, the coupling is taken to add to the polaron's mass as α = 11.69 would in a round band. By direction and band, the masses run from about 1.7 to 14 or more, so one mass stands for them only roughly. The polaron's binding and mass count as no value, since so strongly coupled a carrier may well trap itself and hop, which a large polaron's model doesn't describe."]}, "run_times": {"this_property": ["Our DFT code, r²SCAN DFPT Γ-point phonons, permittivity and Born charges with their ground state (14 atoms, 48 k-points): 3.1 min on 16 vCPUs (AMD EPYC).", "Our DFT code, r²SCAN single point with band energies (14 atoms, 48 k-points, bands at 56 k-points): 12 s on 4 vCPUs (Intel Xeon).", "Our DFT code, r²SCAN single point with band energies (14 atoms, 48 k-points, bands at 98 k-points): 9 s on 16 vCPUs (AMD EPYC).", "Together these used 53 vCPU-minutes."]}}